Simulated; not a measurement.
{"formula": "CuGa5", "space_group": "P2_1/m", "property": "electric field gradients and quadrupole couplings", "method": {"name": "r²SCAN", "program": "dft", "known_error": "In our tests on 74 crystals, 83 quadrupole couplings of various elements lay typically 10% from the measured ones, and within 25% four times in five, though small ones can be far off."}, "caution": "Some of these results are doubtful; see the notes after them.", "structure": {"cell": {"a": 3.967, "b": 12.48, "c": 4.654, "beta": 115.19}, "sites": [["Cu", "2e", 0.1413, 0.25, 0.287], ["Ga", "2e", 0.8517, 0.25, 0.7039], ["Ga", "4f", 0.2819, 0.0713, 0.5661], ["Ga", "4f", 0.428, 0.625, 0.8524]], "relaxed_in": "r²SCAN", "starting_structure": "a calculated one from the Alexandria database"}, "values": {"sites": null}, "ground_state": {"method": "r²SCAN", "program": "dft", "energy_above_hull_meV_per_atom": 71, "magnetic_order": "none"}, "notes_on_the_results": {"notes": ["The gradients are for atoms at rest. Vzz is the tensor's principal value of largest size, in 10²¹ V/m², and η its asymmetry. C_Q is the size of eQVzz/h, for ⁶³Cu, which has spin 3/2 and Q = −220 mb (Stone, IAEA, INDC(NDS)-0833, 2021). A site's number counts its element's sites in the structure's order. None is given as a value, since a gradient at Cu didn't settle.", "The gradient at Cu didn't settle, since its Vzz of about +0.10 changes by 0.07 on a coarser mesh of k-points.", "Vzz at other sites: Ga1 −7.01 (with η = 0.85, so of unsure sign), Ga2 −3.23 (with η = 0.98, so of unsure sign), Ga3 +4.46 (with η = 0.82, so of unsure sign).", "At another element's site that isn't called unsure, a coarser mesh of k-points may change the gradient by up to a quarter, or by 0.04 × 10²¹ V/m² where it is small.", "The remaining notes are on the crystal's structure and ground state.", "The crystal's structure is within 0.1 Å of space group Cmcm."]}, "run_times": {"this_property": ["r²SCAN single point with electric field gradients, 2 runs (12 atoms): 24 s (462 k-points) and 51 s (936 k-points) on 16 vCPUs (Intel Xeon)."]}}